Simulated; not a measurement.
{"formula": "LaRh2Al9", "space_group": "I4_1/amd", "property": "electric field gradients and quadrupole couplings", "method": {"name": "r²SCAN", "program": "dft", "known_error": "In our tests on 74 crystals, 83 quadrupole couplings of various elements lay typically 10% from the measured ones, and within 25% four times in five, though small ones can be far off."}, "notes": ["The gradients are for atoms at rest. Vzz is the tensor's principal value of largest size. A coupling is the size of eQVzz/h, for the isotope's tabulated quadrupole moment Q (Stone, IAEA, INDC(NDS)-0833, 2021). A site's number counts its element's sites in the structure's order."], "caution": "Some of these results are doubtful; see the notes after them.", "values": {"sites": {"La": {"Vzz_1e21_V_per_m2": -3.36, "asymmetry": 0.0, "isotope": "139La", "quadrupole_coupling_size_MHz": 16.7, "highest_NQR_line_MHz": 3.58}, "Rh": {"Vzz_1e21_V_per_m2": 2.92, "asymmetry": 0.76}, "Al1": {"Vzz_1e21_V_per_m2": -0.03}, "Al2": {"Vzz_1e21_V_per_m2": -1.63, "asymmetry": 0.27, "Vzz_axis": "at 40° to its shortest bond (to Rh)", "isotope": "27Al", "quadrupole_coupling_size_MHz": 5.79, "highest_NQR_line_MHz": 1.71}}}, "structure": {"origin_choice": 2, "cell": {"a": 10.691, "c": 7.014}, "sites": [["La", "4a", 0, 0.75, 0.125], ["Rh", "8d", 0, 0, 0.5], ["Al", "4b", 0, 0.25, 0.375], ["Al", "32i", 0.1229, 0.0483, 0.1887]], "relaxed_in": "r²SCAN", "starting_structure": "a calculated one from the Alexandria database"}, "ground_state": {"method": "r²SCAN", "program": "dft", "energy_above_hull_meV_per_atom": 10, "magnetic_order": "none"}, "notes_on_the_results": {"notes": ["At Al1, a coarser mesh of k-points changes the gradient by 18%.", "By Löwdin's projections, Al1's p orbital along the axis of Vzz holds 0.75 electrons, and the two across it 0.71 each on average; Al2's p orbital along the axis of Vzz holds 0.79 electrons, and the two across it 0.71 each on average. These counts move charge from anions to cations, so they compare only between sites with like neighbours, and to about 0.03 electron. In our tests an imbalance of under 0.2 electron followed the gradient poorly.", "At La and Rh, a coarser mesh of k-points may change the gradient by up to a quarter, or by 0.04 × 10²¹ V/m² where it is small.", "At Al1 the asymmetry comes out as 0.00, with Vzz along c, and 27Al's coupling and highest NQR line as 0.109 and 0.033 MHz. Only Vzz is given as a value, and it shows only that the gradient is near zero, since in a metal so small a one may be mostly the k-mesh's noise."]}, "run_times": {"this_property": ["r²SCAN single point with electric field gradients, 2 runs (24 atoms): 10 s (256 k-points) and 14 s (500 k-points) on 16 vCPUs (AMD EPYC).", "r²SCAN single point (24 atoms, 256 k-points): 10 s on 16 vCPUs (AMD EPYC).", "Together these used 9.1 vCPU-minutes."]}}